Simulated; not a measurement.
{"formula": "Ti4Rh2Zn3", "space_group": "C2/m", "property": "relaxed structure and formation energy", "method": {"name": "r²SCAN", "program": "dft", "known_error": "On alloys and other crystals with few anions or none in our tests, it missed measured formation enthalpies by 0.05 eV per atom and volumes by 1.5% on average. Its competing phases and elements may have used any of our builds. Put on one zero, their energies agreed within 0.13 meV per atom in nine of ten, but about one magnetic run in fifty ended in another state."}, "notes": ["A learned potential took the relaxation's first steps, and DFT finished it. No distortion of lower symmetry was looked for, except any that an order of spins or orbitals brings, so the crystal may be unstable against one.", "The hull is built from a list of measured and predicted phases of these elements, in the same method. Most of those were relaxed by a learned potential and then loosely by DFT, which in a few left the potential's cell as it was.", "In our tests the cohesive energies of 22 transition metals missed by 0.4 eV per atom on average, and a compound carries its elements' errors in proportion.", "The states at the Fermi level are averaged over about 0.1 eV.", "A label such as Ti1 counts that element's sites, in the structure's order.", "The formation energy is relative to ω-Ti (lower in r²SCAN than its usual form), fcc Rh and hcp Zn.", "Our list of phases has no other structure of this formula, so none was compared."], "caution": "Some of these results are doubtful; see the notes after them.", "structure": {"cell": {"a": 13.088, "b": 4.358, "c": 5.129, "beta": 112.33}, "sites": [["Ti", "4i", 0.2247, 0, 0.1516], ["Ti", "4i", 0.4457, 0, 0.2179], ["Rh", "4i", 0.3467, 0, 0.7017], ["Zn", "2a", 0, 0, 0], ["Zn", "4i", 0.1181, 0, 0.5674]], "relaxed_in": "r²SCAN", "before_relaxation": {"source": "a calculated one from the Alexandria database", "space_group": "C2/m", "cell": {"a": 13.154, "b": 4.383, "c": 5.167, "beta": 112.03}, "sites": [["Ti", "4i", 0.2242, 0, 0.1482], ["Ti", "4i", 0.4446, 0, 0.2162], ["Rh", "4i", 0.3474, 0, 0.7016], ["Zn", "2a", 0, 0, 0], ["Zn", "4i", 0.1189, 0, 0.5698]]}}, "values": {"formation_energy_eV_per_atom": -0.426, "energy_above_hull_meV_per_atom": 116, "cohesive_energy_eV_per_atom": 4.21, "band_gap_eV": 0.0, "states_at_fermi_level_per_eV_per_atom": 0.56, "unenhanced_sommerfeld_coefficient_mJ_per_K2_per_mol_of_atoms": 1.31, "density_g_per_cm3": 7.28, "volume_Å3_per_atom": 15.03, "magnetic_order": "antiferromagnetic", "kind_of_order_is_decided_in_this_method": true, "net_moment_μB_per_formula_unit": 0.0, "dimensions_of_bonding": 3, "is_polar": false, "nearest_neighbours_Å": {"Ti–Rh": 2.47, "Ti–Zn": 2.67, "Rh–Zn": 2.71}, "neighbours": {"Ti1": "4 Rh (2 at 2.59, 1 at 2.66 and 1 at 3.27 Å), 5 Zn at 2.74 to 2.97 Å and 5 Ti (1 at 2.78, 2 at 2.90 and 2 at 3.18 Å)", "Ti2": "3 Rh (1 at 2.47, 1 at 2.59 and 1 at 3.21 Å), 6 Zn (2 at 2.67, 2 at 2.71 and 2 at 3.16 Å) and 5 Ti at 2.70 to 3.18 Å", "Rh": "7 Ti (5 at 2.47 to 2.66 and 2 at 3.21 to 3.27 Å) and 5 Zn (2 at 2.71, 1 at 2.80 and 2 at 2.96 Å)", "Zn1": "6 Ti (4 at 2.67 and 2 at 2.74 Å), 4 Zn (2 at 2.73 and 2 at 3.15 Å) and 4 Rh at 2.96 Å", "Zn2": "3 Rh (2 at 2.71 and 1 at 2.80 Å), 8 Ti at 2.71 to 3.16 Å and 3 Zn (1 at 2.73, 1 at 2.90 and 1 at 3.15 Å)"}, "shortest_distances_of_other_pairs_Å": {"Rh–Rh": 3.38}, "lowest_mixture_of_other_formulas": [{"formula": "TiZn2", "space_group": "P6_3/mmc", "share_of_atoms": 0.429, "formation_energy_eV_per_atom": -0.29, "structure_is_from": "the Materials Project"}, {"formula": "Ti2Rh", "space_group": "I4/mmm", "share_of_atoms": 0.381, "formation_energy_eV_per_atom": -0.667, "structure_is_from": "the Materials Project"}, {"formula": "TiRh2Zn", "space_group": "Fm-3m", "share_of_atoms": 0.191, "formation_energy_eV_per_atom": -0.856, "structure_is_from": "the Materials Project"}], "energy_above_that_mixture_meV_per_atom": 116}, "notes_on_the_results": {"notes": ["DFT often gives a metal weak moments that the real one lacks, so this one's may not be real."]}, "run_times": {"relaxation_and_ground_state": ["The learned potential PET-MAD, first guess at the structure, which DFT may not use (9 atoms): 13 s on 4 vCPUs (AMD EPYC).", "r²SCAN single point, 6 runs (9 atoms): from 15 s (243 k-points, light settings) to 82 s (243 k-points, spin-polarised, light settings) on 4 vCPUs (Intel Xeon), summing to 3.4 min.", "r²SCAN single point, 14 runs (spin-polarised): from 13 s (9 atoms, 256 k-points, light settings) to 65 s (18 atoms, 384 k-points) on 16 vCPUs, summing to 6.0 min.", "r²SCAN relaxation (9 atoms, 315 k-points, spin-polarised, 6 steps): 18 s on 16 vCPUs (AMD EPYC).", "r²SCAN single point with band energies (18 atoms, 384 k-points, bands at 232 k-points, spin-polarised): 94 s on 16 vCPUs (AMD EPYC).", "Together these used 2.3 vCPU-hours."]}}